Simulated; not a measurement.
{"film": "amorphous LaAlO₃", "gas": "O₂", "method": "Plane-wave PAW DFT in VASP 6.6.1, at Γ, in fixed periodic cells with one neutral molecule or atom of the gas. The learned potential PET-MAD-S 1.6, with D3, proposed the sites and paths, and chose the optimiser's steps. It knows no spin, so it was shown N₂ in place of O₂. The search can therefore miss places where O₂ takes an electron from the film or reacts with it. Any structure here was then relaxed on r²SCAN+rVV10's own forces, with a cutoff of 400 eV and VASP's standard PAW datasets for most non-metals. Those settings also gave the vibrations, and leave multiple bonds such as N₂'s about 1% too long. Energies are single points at those structures, with more accurate datasets and a cutoff of 600 eV, in r²SCAN+rVV10, rev-vdW-DF2, PBE0-D3(BJ) and r²SCAN. The last lacks long-range dispersion, and any of them may prefer another site or path than the first's. O₂ is held in its triplet. Energies have no zero-point or thermal term, unless they say so.", "cells": "The film is modelled by 6 periodic cells, with no surface, which were chosen from 8 for a low energy and a wide gap. First the learned potential PET-MAD-S 1.6 quenched them from the melt at a median of about 60 K/ps, with springs to keep hot anions from pairing. r²SCAN, in an earlier build of our DFT code, then aged each by keeping whichever of over 100 local disturbances lowered it, and r²SCAN+rVV10 relaxed it to zero stress. This case tried 5 of them, with their atoms relaxed again in VASP.", "check_against_measurements": "This case has no verdict of its own. r²SCAN+rVV10's medians, with zero-point energy, were compared with measurements by marks that were set beforehand. Plain, melt-quenched amorphous SiO₂ passes, against silica glass. For He, Ne, H₂, O₂, Ar and N₂ the barriers to diffusion are off by 0.11 eV (14%) on average, and the permeabilities, at 200 to 1,000 °C, by a factor of 5. With Kr too, the permeabilities' activation energies are off by 0.16 eV (19%). Ar's barriers are too high, and O₂'s and N₂'s too low. SiO₂ of ordinary density that was built by bond switching is too open: its permeabilities are about 30 times too high, and their activation energies just miss their mark of 25%. A looser set of four barriers to diffusion, whose real films may differ from these cells, is off by 44%, and misses its mark of 35%. He's in amorphous ZrSiO₄ is within 1%, and water's is too low by under 10% in SiO₂ and by about a quarter in porous SiCOH, but H₂'s in hydrogenated carbon is six times too high. Against membranes that probably have pores or defects, with no mark, the activation energies of He and H₂ in SiC:H are six to eight times too high, and in the most methylated SiCOH, He's is about 20% too high and CO₂'s a third of the measured one. So a deposited film may pass a gas far more easily than these cells do.", "known_errors": "These are of the barrier to permeation in r²SCAN+rVV10, with percentages of the values' mean size. A case's cells scatter by 0.42 eV (37%) on average, as a standard deviation, so a median of five is itself rough. In cells of 22 films, nearly all of light elements, eight k-points or single points in a second code (our DFT code) each moved it by under 0.01 eV (under 1%) on average. Relaxing at the final settings moved it by 0.02 eV (1%), mostly through one cell that fell by a fifth. In the learned potential, eight copies of the cell with one molecule lowered it by 0.04 eV (3%) on average, and by up to 0.12 eV, in the 20 that converged. A harder search from another seed gave the same value, to 0.03 eV, in 24 of 28 cells, a lower one in two, a higher one in one, and no path in one. ", "film_alone": {"atoms_in_a_cell": {"Al": 21, "La": 21, "O": 63}, "density_g_per_cm3": 4.96, "median_gap_at_Γ_eV": {"r²SCAN+rVV10": 4.14, "rev-vdW-DF2": 3.63, "PBE0-D3(BJ)": 6.0, "r²SCAN": 4.22}}, "definitions": "A cell's path is the lowest that was found on which the gas can go on without end, in any one direction, through the periodic film. A window is a narrow place between two voids, and a top is a maximum of the energy along a path. The barrier to permeation is the highest top's energy minus the free gas's, and is negative where the whole path lies below that. The barrier to diffusion is that top's energy minus the cell's lowest site's, for a gas that has come to equilibrium among the sites. The gas has to stay whole, with no new covalent bond, though it may bind to a metal's ion, and H₂O, NH₃, HF and H₂ to any cation. Nothing here includes pinholes, cracks, grain boundaries, pores wider than a cell or transport after a reaction, any of which can carry far more in a real film. The potential searched the windows, dropping any hop in which the gas reacts, and it alone shows that a path joins up. DFT converged those of its tops that could be the highest, and their rivals, and then relaxed to both sides of the highest. A ring is a loop of the film's bonds at that top. The gas is followed in straight lines from the top to the minima on both sides, and may cross the smallest ring well before or after the top, which counts only if that ring is still whole. A larger ring is also named if one was found around the gas at the top. A top's lowest vibration is taken for the one along the path, and is left out. The gas's vibrations are harmonic, with the film held. One whose force constant is negative or under 0.05 eV/Å² is listed as soft, and is raised to that wherever it's used. The film's strain energy is that of its atoms as they stand, with the gas taken away, minus the relaxed film's. Two of the film's atoms count as bonded up to 0.33 Å beyond their covalent radii's sum, but not a metal to a metal, Si or Ge, nor two cations that only share an edge. A bond is listed as broken or made only if their distance also changes by more than 0.5 Å.", "cells_with_a_value": 5, "doubts": ["Some of these results are doubtful; see the notes after them."], "median_barrier_to_permeation_eV": {"r²SCAN+rVV10": 2.3, "rev-vdW-DF2": 2.3, "PBE0-D3(BJ)": 2.79, "r²SCAN": 2.62}, "methods_with_dispersion_agree_on_that": {"on_the_sign": true, "spread_eV": 0.49, "as_a_percent_of_r²SCAN+rVV10's": 21}, "median_barrier_to_diffusion_eV": {"r²SCAN+rVV10": 1.87, "rev-vdW-DF2": 1.74, "PBE0-D3(BJ)": 1.84, "r²SCAN": 1.84}, "r²SCAN+rVV10's_medians_with_the_gas's_zero-point_energy_eV": {"permeation": 2.35, "diffusion": 1.87}, "rough_permeability": {"about": "By transition-state theory at each cell's highest top alone: (kT/h) × (q_top/q_gas) × exp(−E/kT) × L²/(3V) ÷ RT. E is the barrier to permeation with no zero-point energy, L the path's repeat and V the cell's volume. q_top is the partition function of the gas's vibrations there, less the lowest, and q_gas the free ideal gas's in a unit volume, both from the bottoms of their wells. Every method takes r²SCAN+rVV10's vibrations. For a dilute gas, the flux through a film is this times the difference in pressure, divided by the thickness. It leaves out other paths and tops, tunnelling, the film's own motion and any change in the film on heating. It's therefore uncertain by a power of ten at best, and by many where the barrier is high, the film is cold or the cells differ.", "median_log10_of_mol_per_m_s_Pa": {"25 °C": {"r²SCAN+rVV10": -55.4, "rev-vdW-DF2": -55.1, "PBE0-D3(BJ)": -63.3, "r²SCAN": -60.9}, "200 °C": {"r²SCAN+rVV10": -40.8, "rev-vdW-DF2": -40.5, "PBE0-D3(BJ)": -45.7, "r²SCAN": -44.2}, "400 °C": {"r²SCAN+rVV10": -33.3, "rev-vdW-DF2": -33.0, "PBE0-D3(BJ)": -36.8, "r²SCAN": -35.7}}, "r²SCAN+rVV10's_in_each_cell": {"25 °C": [-53.4, -57.3, -48.5, -55.4, -59.6], "200 °C": [-39.4, -42.0, -36.4, -40.8, -43.3], "400 °C": [-32.3, -34.1, -30.2, -33.3, -34.9]}}, "by_cell": {"cell 1": {"search": "The potential tried 72 windows and relaxed 165 hops among 85 sites, in 73,987 force calls. The path repeats after 16.3 Å. DFT was run at 3 of its 11 tops, and at 5 of rival paths.", "highest_top": {"energy_above_the_free_gas_eV": {"r²SCAN+rVV10": 2.2, "rev-vdW-DF2": 2.18, "PBE0-D3(BJ)": 2.79, "r²SCAN": 2.51}, "r²SCAN+rVV10": {"it_is": "the highest of a few structures that were relaxed across the path, as no saddle converged near the proposed one", "zero-point_energy_above_the_free_gas's_eV": 0.04, "gas's_wavenumbers_per_cm": [240, 270, 300, 340, 1180], "gas's_bonds_Å": [1.296], "nearest_contacts_Å": "O···O 2.28, O···O 2.42, O···O 2.43, O···O 2.49, O···Al 2.52, O···La 2.59", "gas's_Bader_charge": -0.5, "gas's_share_of_its_free_spin": 0.73, "from_its_centre_to_the_untouched_film's_nearest_atom_Å": 2.02, "film's_largest_move_Å": "O 0.83", "film's_strain_energy_eV": 1.05, "part_of_that_which_stays_once_the_film_is_relaxed_without_the_gas_eV": 0.04, "film's_bonds_changed": {"broken": {"La–O": 2}, "made": {"La–O": 1}}, "gas's_atoms_from_its_centre_Å": "O -0.11 -0.62 0.14; O 0.11 0.62 -0.14", "film's_atoms_within_4_Å_of_that_centre": "O -1.68 0.27 -1.74; O 0.79 -1.79 -1.60; O 1.43 0.76 1.96; La -0.98 0.64 2.26; La 2.47 -0.30 -0.67; Al -0.77 -1.18 -2.22; O -2.42 -0.81 0.86; Al -2.79 0.34 -0.37; O 0.05 -1.61 2.62; Al 1.70 -0.90 2.50; O 1.59 2.28 -1.68; O -2.70 1.81 0.55; O 2.51 -1.80 1.22; La 1.66 2.97 0.89; O -0.58 3.08 1.70; La -0.82 2.20 -2.95; Al -1.92 3.32 0.57; O -1.95 -2.46 -2.30"}}, "barrier_to_diffusion_eV": {"r²SCAN+rVV10": 1.48, "rev-vdW-DF2": 1.3, "PBE0-D3(BJ)": 1.76, "r²SCAN": 1.48}, "the_step_across_that_top_in_r²SCAN+rVV10": {"gas's_move_Å": 3.8, "film's_largest_move_Å": 1.0, "smallest_ring_found_that_the_gas_passes_through": "Al₂La₂O₄", "top_above_the_minima_on_its_two_sides,_at_the_relaxations'_settings_eV": [0.61, 1.34]}}, "cell 2": {"search": "The potential tried 70 windows and relaxed 125 hops among 100 sites, in 74,446 force calls. The path repeats after 11.4 Å. DFT was run at 2 of its 9 tops, and at 2 of rival paths.", "highest_top": {"energy_above_the_free_gas_eV": {"r²SCAN+rVV10": 2.42, "rev-vdW-DF2": 2.34, "PBE0-D3(BJ)": 2.83, "r²SCAN": 2.71}, "r²SCAN+rVV10": {"it_is": "a converged saddle", "zero-point_energy_above_the_free_gas's_eV": 0.04, "gas's_wavenumbers_per_cm": [200, 240, 340, 390, 1180], "gas's_bonds_Å": [1.297], "nearest_contacts_Å": "O···O 2.21, O···O 2.27, O···O 2.49, O···La 2.49, O···O 2.52, O···La 2.57", "gas's_Bader_charge": -0.5, "gas's_share_of_its_free_spin": 0.71, "from_its_centre_to_the_untouched_film's_nearest_atom_Å": 1.74, "film's_largest_move_Å": "La 1.31", "film's_strain_energy_eV": 1.77, "film's_bonds_changed": {"broken": {"La–O": 2}, "made": {"La–O": 1}}, "gas's_atoms_from_its_centre_Å": "O 0.44 0.47 -0.07; O -0.44 -0.47 0.07", "film's_atoms_within_4_Å_of_that_centre": "O 0.31 -1.64 -1.65; O -0.61 2.18 -1.12; La 2.31 -1.30 -0.16; O 0.61 -1.93 1.78; La -2.56 0.83 -0.17; O 2.22 0.25 1.72; O -1.35 2.07 1.56; La 0.05 0.44 -2.99; Al -0.32 2.98 0.46; Al 1.19 -0.67 2.83; O -0.18 0.15 3.53; O 1.26 3.04 1.36; O -2.50 0.36 -2.66; O 2.72 -0.38 -2.59; Al -0.99 1.70 3.23; Al 2.50 1.90 2.16; Al 0.61 -3.34 -1.94"}}, "barrier_to_diffusion_eV": {"r²SCAN+rVV10": 1.87, "rev-vdW-DF2": 1.74, "PBE0-D3(BJ)": 1.84, "r²SCAN": 1.84}, "the_step_across_that_top_in_r²SCAN+rVV10": {"gas's_move_Å": 6.3, "film's_largest_move_Å": 0.4, "smallest_ring_found_that_the_gas_passes_through": "Al₂La₂O₄", "larger_ring_found_around_the_gas_at_the_top": "Al₂La₃O₅", "top_above_the_minima_on_its_two_sides,_at_the_relaxations'_settings_eV": [1.82, 1.38]}}, "cell 3": {"search": "The potential tried 71 windows and relaxed 109 hops among 71 sites, in 52,995 force calls. The path repeats after 11.4 Å. DFT was run at 3 of its 6 tops, and at 0 of rival paths.", "highest_top": {"energy_above_the_free_gas_eV": {"r²SCAN+rVV10": 1.89, "rev-vdW-DF2": 1.85, "PBE0-D3(BJ)": 2.42, "r²SCAN": 2.24}, "r²SCAN+rVV10": {"it_is": "a converged saddle", "zero-point_energy_above_the_free_gas's_eV": 0.05, "gas's_wavenumbers_per_cm": [210, 250, 290, 310, 1380], "gas's_bonds_Å": [1.252], "nearest_contacts_Å": "O···Al 2.35, O···O 2.36, O···O 2.37, O···O 2.44, O···O 2.50, O···Al 2.51", "gas's_Bader_charge": -0.33, "gas's_share_of_its_free_spin": 0.86, "from_its_centre_to_the_untouched_film's_nearest_atom_Å": 1.62, "film's_largest_move_Å": "O 0.99", "film's_strain_energy_eV": 0.68, "film's_bonds_changed": {"broken": {"La–O": 1}, "made": {"La–O": 1}}, "gas's_atoms_from_its_centre_Å": "O -0.23 0.20 -0.55; O 0.23 -0.20 0.55", "film's_atoms_within_4_Å_of_that_centre": "O 1.36 1.95 -0.46; O -0.57 -2.39 -0.33; Al 1.21 -2.18 -0.25; O -0.86 1.65 1.72; O 1.99 -0.94 -1.30; O -2.57 0.12 -0.18; Al -0.09 2.57 0.43; Al -2.06 -1.50 -0.80; Al 2.46 0.76 -1.28; Al -2.35 0.70 1.53; O 1.91 -2.11 1.36; O -1.99 -0.68 2.59; O -1.13 3.04 -0.90; O -2.01 -1.34 -2.55; La 0.27 -0.06 3.58; La -2.65 1.38 -2.55; O -0.50 1.51 -3.61; La -1.79 -3.02 1.88"}}, "barrier_to_diffusion_eV": {"r²SCAN+rVV10": 1.5, "rev-vdW-DF2": 1.45, "PBE0-D3(BJ)": 1.77, "r²SCAN": 1.52}, "the_step_across_that_top_in_r²SCAN+rVV10": {"gas's_move_Å": 4.4, "film's_largest_move_Å": 0.7, "smallest_ring_found_that_the_gas_passes_through": "Al₅O₅", "top_above_the_minima_on_its_two_sides,_at_the_relaxations'_settings_eV": [0.43, 1.32]}}, "cell 4": {"search": "The potential tried 70 windows and relaxed 160 hops among 99 sites, in 77,382 force calls. The path repeats after 11.4 Å. DFT was run at 1 of its 10 tops, and at 4 of rival paths. It found a dip beside the highest, and so searched on beyond that.", "highest_top": {"energy_above_the_free_gas_eV": {"r²SCAN+rVV10": 2.3, "rev-vdW-DF2": 2.3, "PBE0-D3(BJ)": 2.77, "r²SCAN": 2.62}, "r²SCAN+rVV10": {"it_is": "a converged saddle", "zero-point_energy_above_the_free_gas's_eV": 0.05, "gas's_wavenumbers_per_cm": [190, 250, 300, 380, 1350], "gas's_bonds_Å": [1.254], "nearest_contacts_Å": "O···O 2.32, O···O 2.34, O···Al 2.49, O···O 2.50, O···Al 2.51, O···La 2.59", "gas's_Bader_charge": -0.33, "gas's_share_of_its_free_spin": 0.83, "from_its_centre_to_the_untouched_film's_nearest_atom_Å": 1.83, "film's_largest_move_Å": "O 0.54", "film's_strain_energy_eV": 0.96, "film's_bonds_changed": "none", "gas's_atoms_from_its_centre_Å": "O 0.32 -0.44 0.32; O -0.32 0.44 -0.32", "film's_atoms_within_4_Å_of_that_centre": "O -1.95 -0.36 1.15; O 2.05 0.33 -1.01; O 0.05 -1.58 -1.89; Al -0.94 0.58 2.24; Al 1.76 -1.36 -1.48; O 0.18 1.90 1.92; La -2.39 -1.07 -1.03; La 1.11 2.59 -0.37; O 0.05 -0.66 3.04; O -0.26 2.15 -2.42; La -0.68 -2.85 1.80; O -2.95 1.17 -1.64; O 2.57 -2.49 -0.41; Al 3.65 0.42 -0.35; Al -0.44 -3.24 -2.04; Al -1.93 1.93 -2.89"}}, "barrier_to_diffusion_eV": {"r²SCAN+rVV10": 2.04, "rev-vdW-DF2": 1.95, "PBE0-D3(BJ)": 2.19, "r²SCAN": 2.05}, "the_step_across_that_top_in_r²SCAN+rVV10": {"gas's_move_Å": 3.8, "film's_largest_move_Å": 0.4, "smallest_ring_found_that_the_gas_passes_through": "Al₂La₂O₄", "top_above_the_minima_on_its_two_sides,_at_the_relaxations'_settings_eV": [1.9, 0.13]}}, "cell 5": {"search": "The potential tried 70 windows and relaxed 127 hops among 83 sites, in 73,292 force calls. The path repeats after 11.2 Å. DFT was run at 1 of its 6 tops, and at 2 of rival paths.", "highest_top": {"energy_above_the_free_gas_eV": {"r²SCAN+rVV10": 2.58, "rev-vdW-DF2": 2.31, "PBE0-D3(BJ)": 3.09, "r²SCAN": 2.91}, "r²SCAN+rVV10": {"it_is": "the highest of a few structures that were relaxed across the path, as no saddle converged near the proposed one", "zero-point_energy_above_the_free_gas's_eV": 0.03, "gas's_wavenumbers_per_cm": [140, 180, 260, 360, 1260], "gas's_bonds_Å": [1.275], "nearest_contacts_Å": "O···O 2.31, O···Al 2.49, O···La 2.58, O···O 2.67, O···La 2.70, O···O 2.71", "gas's_Bader_charge": -0.43, "gas's_share_of_its_free_spin": 0.77, "from_its_centre_to_the_untouched_film's_nearest_atom_Å": 1.01, "film's_largest_move_Å": "O 1.99", "film's_strain_energy_eV": 2.16, "part_of_that_which_stays_once_the_film_is_relaxed_without_the_gas_eV": 0.8, "film's_bonds_changed": {"broken": {"La–O": 6}, "made": {"Al–O": 4, "La–O": 6}}, "gas's_atoms_from_its_centre_Å": "O 0.22 0.21 -0.56; O -0.22 -0.21 0.56", "film's_atoms_within_4_Å_of_that_centre": "O 1.89 -0.93 1.17; Al 1.06 -2.34 0.50; La -1.93 1.61 -0.82; O -2.31 -0.59 -1.26; O -0.80 2.33 1.14; O 0.23 -2.60 -1.15; La 2.86 0.71 -0.31; O -0.06 -2.62 1.85; O 0.07 2.29 -2.29; La 0.78 -0.44 3.22; Al -3.27 -1.09 0.21; Al 0.72 2.88 1.82; O -3.47 0.67 0.69; O 1.84 3.09 0.47; O -2.37 -2.78 0.07; O 1.66 1.87 2.99; Al -1.11 -3.75 -0.71"}}, "barrier_to_diffusion_eV": {"r²SCAN+rVV10": 2.75, "rev-vdW-DF2": 2.46, "PBE0-D3(BJ)": 2.77, "r²SCAN": 2.73}}}, "notes_on_the_results": {"doubts": ["The gas broke up or bonded to the film in r²SCAN+rVV10's runs at 4 of 34 sites and tops. Those runs are left out. Many starts force it into tight places, so that share isn't a likelihood. Such a reaction could hold it more tightly, or carry it through in another form. A path also has to go round any hop in which it reacts, which can make the barrier far higher.", "At cell 1's highest top, the gas has taken 0.5 of an electron, so it's partly an ion, which semilocal functionals tend to favour.", "At cell 1's highest top, some of the gas's spin has passed to the film.", "In cell 1, r²SCAN+rVV10 confirmed no saddle at 1 of the path's tops, and slid well aside and below the proposal there, so the value may be too low.", "The search in cell 1 stopped at its limit, so a lower path is more likely to have been missed there.", "At cell 1's lowest site, the film's relaxation with the gas taken out failed, so that energy may include a settling of the film's own.", "At cell 2's highest top, the gas has taken 0.5 of an electron, so it's partly an ion, which semilocal functionals tend to favour.", "At cell 2's highest top, some of the gas's spin has passed to the film.", "In cell 2, r²SCAN+rVV10 failed at 1 of the proposed tops, which the path then had to avoid, so it may be too high.", "The search in cell 2 stopped at its limit, so a lower path is more likely to have been missed there.", "At cell 2's lowest site, the film's relaxation with the gas taken out failed, so that energy may include a settling of the film's own.", "At cell 2's lowest site, the gas has taken 0.3 of an electron, so it's partly an ion, which semilocal functionals tend to favour.", "At cell 3's highest top, the gas has taken 0.3 of an electron, so it's partly an ion, which semilocal functionals tend to favour.", "At cell 4's highest top, the gas has taken 0.3 of an electron, so it's partly an ion, which semilocal functionals tend to favour.", "The search in cell 4 stopped at its limit, so a lower path is more likely to have been missed there.", "The relaxations from the two sides of cell 5's highest top ended in about the same place, so DFT hasn't shown what it joins.", "At cell 5's highest top, the gas has taken 0.4 of an electron, so it's partly an ion, which semilocal functionals tend to favour.", "At cell 5's highest top, some of the gas's spin has passed to the film.", "The search in cell 5 stopped at its limit, so a lower path is more likely to have been missed there.", "At cell 5's lowest site, the film has settled 0.10 eV below its first form, even with the gas taken out, so that energy counts from the settled film.", "At cell 5's lowest site, the gas has taken 0.9 of an electron, so it's partly an ion, which semilocal functionals tend to favour.", "At cell 5's lowest site, some of the gas's spin has passed to the film."]}, "run_times": ["r²SCAN+rVV10 relaxation and vibrations of the free gas, in VASP (2 atoms): 442 s on 16 vCPUs (AMD EPYC).", "single points in r²SCAN+rVV10, then rev-vdW-DF2, then r²SCAN, then PBE0-D3(BJ), in VASP, 17 runs (2 to 107 atoms): 340 to 17,623 s each on 16 vCPUs (AMD EPYC, Intel Xeon).", "r²SCAN+rVV10 relaxation of the film alone, in VASP, 12 runs (105 atoms): 484 to 6,739 s each on 16 vCPUs (AMD EPYC, Intel Xeon).", "the search for sites and paths with the learned potential PET-MAD-S 1.6, 5 runs (107 atoms): 8,345 to 10,871 s each on 16 vCPUs (AMD EPYC).", "r²SCAN+rVV10 relaxation of the gas at a site, in VASP, 11 runs (107 atoms): 759 to 8,044 s each on 16 vCPUs (AMD EPYC, Intel Xeon).", "r²SCAN+rVV10 search for the saddle at a top, in VASP, 21 runs (107 atoms): 2,062 to 16,417 s each on 16 vCPUs (AMD EPYC, Intel Xeon).", "a search for the saddle at a top, in VASP, with no result as it passed its time limit, 3 runs: 28,804 s each on 16 vCPUs (AMD EPYC, Intel Xeon).", "r²SCAN+rVV10 search for the saddle at a top, in VASP, 2 runs (107 atoms): 12,953 to 15,546 s each on 32 vCPUs (AMD EPYC).", "r²SCAN+rVV10 relaxations from both sides of the highest top, in VASP, 5 runs (107 atoms): 6,417 to 9,910 s each on 16 vCPUs (AMD EPYC, Intel Xeon).", "a relaxation of the film alone, in VASP, with no result, 2 runs: 1,878 to 8,032 s each on 16 vCPUs (AMD EPYC, Intel Xeon).", "single points in r²SCAN+rVV10, in VASP, 10 runs (105 atoms): 602 to 3,639 s each on 16 vCPUs (AMD EPYC, Intel Xeon).", "r²SCAN+rVV10 vibrations of the gas in the held film, in VASP, 9 runs (107 atoms): 2,442 to 3,887 s each on 16 vCPUs (AMD EPYC, Intel Xeon).", "a search for the saddle at a top, in VASP, with no result as it passed its time limit: 57,604 s on 32 vCPUs (AMD EPYC).", "the gas's vibrations in the held film, in VASP, with no result as it passed its time limit: 14,404 s on 16 vCPUs (AMD EPYC).", "r²SCAN+rVV10 vibrations of the gas in the held film, in VASP (107 atoms): 11,422 s on 32 vCPUs (Intel Xeon)."]}